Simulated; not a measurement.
{"formula": "MgNbFeIr", "space_group": "F-43m", "property": "Bader charges", "method": {"name": "r²SCAN, with Bader's analysis of the density", "program": "our DFT code", "known_error": "In our tests on over 100 crystals, our DFT code's and VASP's mean charges of an element differed by 0.01 e in the median, and by about 0.3 e at most, in perchlorates, where our DFT code's match a calculation with all the electrons."}, "notes": ["A Bader charge is not an oxidation state: in a salt it's usually smaller, and in an alloy it also counts how the atoms share the space.", "Our own script averages the atoms' charges, and gives any maximum of the density on a bond between two like atoms of a non-metal or metalloid to those atoms.", "Electrons between the atoms, as in an electride, count as an atom's unless the density has a maximum there.", "The values leave out spin–orbit coupling.", "The remaining notes are on the crystal's structure and ground state.", "r²SCAN puts the magnetic metals Cr, Fe and Co too low in energy beside many of their compounds, so one that has been made can seem unstable, most of all where that element is among its competing phases.", "r²SCAN can give a metal moments that are too large, or that the real one lacks, and can choose the wrong order."], "caution": "The crystal's structure or ground state is in some doubt; see the notes after the results.", "values": {"mean_charges_e": {"Mg": 1.59, "Nb": 1.08, "Fe": -0.38, "Ir": -2.29}, "mean_basin_volumes_Å3": {"Mg": 4.9, "Nb": 14.2, "Fe": 15.3, "Ir": 25.9}}, "structure": {"cell": {"a": 6.227}, "sites": [["Mg", "4a", 0, 0, 0], ["Nb", "4b", 0.5, 0.5, 0.5], ["Fe", "4c", 0.25, 0.25, 0.25], ["Ir", "4d", 0.75, 0.75, 0.75]], "relaxed_in": "r²SCAN", "starting_structure": "a calculated one from the Alexandria database"}, "ground_state": {"method": "r²SCAN", "program": "our DFT code", "energy_above_hull_meV_per_atom": 111, "magnetic_order": "antiferromagnetic"}, "notes_on_the_results": {"notes": ["The remaining notes are on the crystal's structure and ground state.", "In its magnetic order, a distortion strains the crystal by up to 0.5%, which is averaged out in the structure that is given."]}, "run_times": {"this_property": ["Our DFT code, r²SCAN single point with Bader charges (8 atoms, 720 k-points, spin-polarised): 67 s on 4 vCPUs (AMD EPYC)."]}}